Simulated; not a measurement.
{"formula": "SmAu3Al7", "space_group": "R-3c", "property": "plasma frequency and Fermi velocity", "method": {"name": "r²SCAN", "program": "Our DFT code and BoltzTraP2 26.3.1", "known_error": "In our tests on 28 metals, its plasma frequencies missed the measured ones by 13% in the median and were mostly too high, most of all in the magnets Fe and FeSn, at 1.7 and 2.6 times the measured."}, "notes": ["BoltzTraP2 interpolated the bands from 65 irreducible k-points. The sums over the Fermi surface are at 300 K, without spin–orbit coupling. The plasma frequency is Drude's, unscreened. All electrons are taken to have one mean free path λ, which isn't calculated. Correlations that make electrons heavier are left out.", "The remaining notes are on the crystal's structure and ground state.", "Sm is calculated as trivalent, with its 4f electrons held in the core, so their moment and levels are left out. Its PAW file is pslibrary's, regenerated with an added f projector that was set by agreement with VASP.", "The ground state's values with spin–orbit coupling are our DFT code's without it, plus the changes that VASP finds in r²SCAN, since our DFT code can't add it with our PAW files that hold 4f electrons in the core."], "values": {"plasma_frequency_eV": 3.58, "rms_fermi_velocity_1e5_m_per_s": 7.08, "resistivity_times_mean_free_path_1e-16_ohm_m2": 28.4, "lowest_plasma_frequency_eV": 2.14, "highest_plasma_frequency_eV": 4.11, "resistivity_times_mean_free_path_along_best_axis_1e-16_ohm_m2": 22.1, "resistivity_times_mean_free_path_along_worst_axis_1e-16_ohm_m2": 67.1}, "structure": {"cell": {"a": 8.086, "c": 21.027}, "sites": [["Sm", "6b", 0, 0, 0], ["Au", "18e", 0.3235, 0, 0.25], ["Al", "6a", 0, 0, 0.25], ["Al", "36f", 0.01, 0.2045, 0.1371]], "relaxed_in": "r²SCAN", "starting_structure": "a measured one from the Crystallography Open Database"}, "ground_state": {"method": "r²SCAN", "program": "our DFT code", "energy_above_hull_meV_per_atom": 5, "magnetic_order_without_4f_moments": "none"}, "notes_on_the_results": {"notes": ["The plasma frequency is 4.11 eV in the ab plane and 2.14 along c, with a root mean square of 3.58. On their own k-mesh, these sums have 0.18 states per eV and atom at the Fermi level.", "The resistivity times λ is 22.1 × 10⁻¹⁶ Ω m² in the ab plane and 67.1 along c, with a harmonic mean of 28.4."]}, "run_times": {"this_property": ["Our DFT code, r²SCAN single point with band energies, 3 runs (22 atoms, 5×5×5 k-mesh): from 11 s (bands at 32 k-points) to 41 s (bands at 320 k-points) on 16 vCPUs (AMD EPYC), summing to 77 s.", "BoltzTraP2, band interpolation and Boltzmann transport, 2 runs (22 atoms, 5 bands): 4 s (65 irreducible k-points) and 5 s (32 irreducible k-points) on 4 vCPUs (AMD EPYC).", "Together these used 21 vCPU-minutes."]}}